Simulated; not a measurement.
{"formula": "Cs3Hg2NiF9", "space_group": "P-3m1", "property": "orbital make-up of the electronic states", "method": {"name": "r²SCAN+U (U = 2.4 eV on Ni), with Löwdin's projections of the states", "program": "our DFT code", "known_error": "In our tests on eleven compounds of Cr to Ni, VASP's U, which acts on other orbitals than our DFT code's, gave the d states 1 to 9 points more of the valence edge, in one made the lowest empty state another band's, and moved the d states' centre up by up to 0.4 eV and the anion's p down by up to 0.6 in the five where those were compared, while another choice of orbitals often changes a share by 10 to 60% of itself."}, "notes": ["Our DFT code projects the states on free atoms' orbitals, made orthogonal by Löwdin's method, and our own script averages over energy, so counts and shares are approximate.", "A shell's centre is the mean energy of the middle 80% of its filled states, over all its element's atoms, and its marks are the means around their 10% and 90% points. Its count includes its share of the bonds, so a formally empty shell has one too.", "What a shell has below the lowest energy that is counted, as in the 2s bands of N, O and F, is left out, so its count can be short.", "Energies are from the valence-band top, and states are counted down to −12 eV, or −17 for Cs 5p and Hg 5d. A shell may have gaps between its marks, so its centre is a mean and needn't be a level. Weight in a distant band can pull a mark far out, and the centre too.", "The U lowers the filled states of the shell that it acts on and raises the empty ones, so these figures depend on its size.", "The shares of the highest filled and the lowest empty state are means over any states that are degenerate with them. Those within 0.3 eV can differ, since a flatter band nearby can outweigh that state.", "The empty d shell of Cs isn't projected on, so the other atoms' shares take in part of that weight.", "These states are calculated without spin–orbit coupling, which would split Cs 5p and Hg 5d.", "The remaining notes are on the crystal's structure and ground state.", "In our tests on five chlorides and bromides, the gap in r²SCAN with a U was up to 1.5 eV too narrow. We have tested no fluoride, whose gap may be several eV too narrow.", "r²SCAN+U can choose the wrong magnetic order, or give one to a crystal that really has none."], "caution": "Some of these results are doubtful; see the notes after them.", "structure": {"cell": {"a": 6.265, "c": 7.7}, "sites": [["Cs", "1a", 0, 0, 0], ["Cs", "2d", "1/3", "2/3", 0.3317], ["Hg", "2d", "1/3", "2/3", 0.8154], ["Ni", "1b", 0, 0, 0.5], ["F", "3e", 0.5, 0, 0], ["F", "6i", 0.1539, 0.8461, 0.6512]], "relaxed_in": "r²SCAN+U (U = 2.4 eV on Ni)", "starting_structure": "a calculated one from the Alexandria database"}, "values": {"filled_shells": {"Cs 5p": {"electrons_per_atom": 6.0, "centre_eV": -5.77, "lower_mark_eV": -6.2, "upper_mark_eV": -3.9}, "Hg 5d": {"electrons_per_atom": 9.9, "centre_eV": -4.55, "lower_mark_eV": -6.0, "upper_mark_eV": -1.8}, "Ni 3d": {"electrons_per_atom": 8.1, "centre_eV": -1.99, "lower_mark_eV": -4.5, "upper_mark_eV": -0.6}, "F 2p": {"electrons_per_atom": 5.8, "centre_eV": -2.63, "lower_mark_eV": -5.2, "upper_mark_eV": -1.4}}, "shares_within_0.3_eV_of_the_valence_band_top_percent": {"F 2p": 62, "Hg 5d": 21, "Ni 3d": 16, "the rest": 1}, "shares_within_0.3_eV_of_the_conduction_band_bottom_percent": {"F 2p": 9, "the rest": 91}, "shares_of_the_highest_filled_state_percent": {"F 2p": 63, "Hg 5d": 20, "Ni 3d": 16, "the rest": 1}, "shares_of_the_lowest_empty_state_percent": {"F 2p": 6, "the rest": 94}}, "ground_state": {"method": "r²SCAN+U", "program": "our DFT code", "energy_above_hull_meV_per_atom": 5, "magnetic_order": "antiferromagnetic"}, "notes_on_the_results": {"notes": ["The highest energy at which Cs 5p holds most of the states is −5.58 eV, with no empty range between that and the next filled states.", "The rest of the states lies in shells that aren't named, such as most elements' outer s, or in no orbital, as between the atoms. At the conduction-band bottom it is so large that the named shells are a poor description. Most metals' empty p shells aren't projected on, so their neighbours' counts and shares take in part of that weight."]}, "run_times": {"this_property": ["Our DFT code, r²SCAN+U single point with density of states (30 atoms, 5×5×5 k-mesh, 10×10×10 k-mesh for the density of states, spin-polarised): 6.7 min on 16 vCPUs (Intel Xeon)."]}}